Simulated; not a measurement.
{"formula": "Sr2La4As3O2", "space_group": "I4/mmm", "property": "optical response and colour of a metal", "method": {"name": "r²SCAN+rVV10", "program": "dft", "known_error": "In our tests on 21 metals, its reflectance near 633 nm missed the measured one by 4 percentage points in the median, but by 19 to 28 in copper, TiN and AuAl₂, and in an earlier test by 38 in VN."}, "notes": ["The spectrum is that of independent particles, without local fields or spin–orbit coupling. The free electrons' damping isn't calculated, but taken as 0.1 eV. The transitions between bands are smeared by 0.1 eV, and their lifetimes, which would smooth peaks and dips, are left out.", "A reflectance is a flat surface's at normal incidence, and the colour is that of its mirror reflection in daylight. They and ε are means over polarisations. The film is free-standing and has that mean ε, and the sunlight is AM1.5G. The sphere is far smaller than the wavelength, and a value for a range is a mean over photon energy. The dip is the lowest clear local minimum from 390 to 750 nm, and its place is only rough.", "r²SCAN+rVV10 misplaces the f levels of La, so the transitions from or to them are unreliable.", "The lowest plasmon is taken as the first energy at which ε₁ rises through zero with an ε₂ under 2, or under 5 if that zero is sharp. The strongest peak of energy loss can lie far higher. Over 8 eV ε₁ often grazes zero, so the plasmon can be many eV wide, and another zero could have counted. Its energy hasn't been tested against measurement."], "structure": {"cell": {"a": 4.792, "c": 24.852}, "sites": [["Sr", "4e", 0, 0, 0.2996], ["La", "8g", 0, 0.5, 0.0796], ["As", "2a", 0, 0, 0], ["As", "4e", 0, 0, 0.1717], ["O", "4e", 0, 0, 0.3986]], "relaxed_in": "r²SCAN+rVV10", "starting_structure": "a calculated one from the Alexandria database"}, "values": {"unscreened_plasma_energy_of_free_electrons_eV": 2.54, "least_unscreened_plasma_energy_over_polarisations_eV": 0.24, "polarisation_of_plasmon_and_onset": "across c", "lowest_plasmon_eV": 11.76, "interband_onset_eV": null, "reflectance_percent": {"450 nm": 33, "550 nm": 25, "633 nm": 24, "650 nm": 24}, "permittivity_at_633_nm": {"ε1": 5.4, "ε2": 5.0}, "dip_in_reflectance": {"wavelength_nm": 610, "reflectance_percent": 23}, "interband_ε2": {"0.5 eV": 16, "0.75 eV": 13, "1 eV": 11, "1.25 eV": 5.8, "1.5 eV": 5.3, "2 eV": 4.7, "3 eV": 9.3, "5 eV": 6.2}, "colour_CIELAB": {"L*": 57, "a*": 4, "b*": -11, "C*": 12}, "sunlight_absorbed_by_an_opaque_piece_percent": 65, "daylight_through_a_10_nm_film_percent": 61, "width_of_hyperbolic_range_eV": 0.09, "absorption_of_a_small_sphere_in_water_um2_per_um3": {"400 to 700 nm": 8.8, "700 to 1350 nm": 12}, "mean_interband_ε2_from_800_to_2500_nm": 10}, "ground_state": {"method": "r²SCAN+rVV10", "program": "dft", "energy_above_hull_meV_per_atom": 48, "magnetic_order": "none"}, "notes_on_the_results": {"notes": ["The free electrons' plasma energy is 2.54 eV (3.1 across c and 0.2 along c). The plasmon is given for light polarised across c, where the crystal conducts best. That polarisation's ε₁ first rises through zero at 1.43 eV, but with an ε₂ of 4.6 that is too damped to count as a plasmon. With such a loss a zero counts only if its width is under a fifth of its energy, and this one's width is 0.71 eV. The lowest zero that is sharp, or has little loss, is the plasmon at 11.76 eV.", "Up to 8 eV, the mean ε₂ of the transitions between bands has local peaks of 18 at 0.6 eV and 12 at 3.3 eV. For light polarised across c, the ε₂ of the transitions between bands is already over 1 at 0.3 eV, the lowest energy that is looked at, so no onset is given. A clear window, in which it stays under 1 just above the plasmon, is looked for only where the plasmon lies under 5 eV.", "At 633 nm, by axis, ε is 4.6 + 3.1i across c and 7.0 + 8.6i along c. Depending on the polarisation, it reflects 19% across c and 34% along c, a contrast of 15 points.", "Between 0.5 and 5 eV, a small sphere of it in water absorbs with its most prominent peak at 1.38 eV, where its cross-section for each volume is 16 μm² per μm³ and ε is −0.66 + 5.1i for the polarisation that absorbs most. By 5 eV that cross-section has risen further, to 52. The sphere's plasmon needs ε₁ near −3.5 and a small ε₂.", "From 0.3 eV, the lowest energy that is looked at, to 0.39 eV the crystal is hyperbolic: ε₁ is negative for one polarisation and positive for another, and in both larger in size than ε₂. The loss matters least at 0.30 eV, where ε is −70 + 51i across c and 14 + 1.2i along c. Its upper end is set by the negative ε₁, and just beyond it ε is −33 + 34i across c."]}, "run_times": {"this_property": ["r²SCAN+rVV10 single point with independent-particle optics (11 atoms, 243 k-points, 199 bands, k·p interpolation between the k-points): 2.2 min on 4 vCPUs (AMD EPYC)."]}}